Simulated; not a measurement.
{"step": "AlH(CH3)2* → AlH(CH3)* + CH3*", "covered_by": "Ni*, 21 in the cell, or 22.4 a nm²", "face": "NiAl(110)", "about": "Part of a network of reactions for the thermal atomic layer deposition of NiAl on itself. The slab was cut from the crystal at rev-vdW-DF2's lattice (a = 2.881 Å), and is 6.2 Å thick, with its lowest 50% of atoms held and Al and Ni outermost. In rev-vdW-DF2 it had the lowest surface energy of 8 endings of 5 low-index faces that aren't polar, each in its smallest cell, at chemical potentials midway between those of the film's equilibria with its two neighbouring solids. In rev-vdW-DF2's tests of this slab with Cl, CO and an adatom, a finer k-mesh than the energies' moved an energy of adsorption by up to 0.02 eV (1.2%), a wider cell (where the site was the same) by 0.01 eV (1.1%), and more held layers by 0.04 eV (2.9%), where the percentages are of those energies' mean size.", "method": "Plane-wave PAW DFT in our DFT code. rev-vdW-DF2 made the structures and vibrations, from starts that learned potentials proposed, and r²SCAN+rVV10, optB88-vdW and RPBE are single points on those structures. optB88-vdW is close kin to rev-vdW-DF2, so their agreement shows little. RPBE has no dispersion, so it binds large fragments too weakly, to the slab and to each other. A star marks what is adsorbed. Energies are electronic, with no zero-point energy unless they say so. PET-MAD ran with D3 dispersion. The slab is Al32Ni32, with its lowest 32 atoms held, in a cell of 0.94 nm² by 25 Å, with a dipole correction. Its k-mesh is 2×2 shifted for structures and 3×3 for energies, which are extrapolated from a Gaussian smearing of 0.2 eV. Each energy had a search for lower electronic states. rev-vdW-DF2's also tested for a magnet, and the other methods have spin only where it found one. But r²SCAN+rVV10, which favours magnets, was tried with spin on this layer in any case. In a bond or a structure the slab's atoms are marked (s) and the layer's (l), and z is from the slab's highest atom under the layer alone. Atoms count as bonded within 1.22 times the sum of their covalent radii plus 0.1 Å, and hollows of different stacking aren't told apart. Wavenumbers are with the slab held still, so by the reduced mass the stretch of a bond to one of its atoms is too low, by up to about half where that atom is much the lighter. The layer is held still too, so the stretch of a heavy atom's bond to one of its light atoms can be several times too low. The layer serves as the surface. Its atoms stay near their places in the lowest arrangement found in which all touch the slab, and none of the slab's moves by over about 1.8 Å. Each energy is taken against that layer alone. Whatever the equation names is added to the whole layer. Whether such a layer would form, or last at a process's temperature, isn't tested here. Each reactant and product is at its lowest found, in a cell of its own with the whole layer.", "the_layer_alone_in_rev-vdW-DF2": {"copies_by_their_bonds": {"Ni to 1 Al and 1 Ni": 8, "Ni to 2 Al and 1 Ni": 6, "Ni to 1 Al": 4, "Ni to 2 Al and 2 Ni": 2, "Ni to 1 Ni": 1}, "contacts_of_bonding_length_between_copies": {"Ni–Ni": 63}}, "search": "The learned potential PET-MAD began 18 scans and 40 guesses with the bonds half made, and refined the lowest. DFT tried 3 of its lowest paths, and a lower one may exist. Moves between sites are taken to be faster than the step.", "known_errors": ["Against 15 barriers of small molecules on Ru, Rh, Ir and NiAl, derived from measurements (three are those of functionals that match molecular beams, one of them RPBE), the mean absolute error was 0.41 eV (46% of the mean size) in rev-vdW-DF2, 0.50 (55%) in r²SCAN+rVV10, 0.35 (39%) in optB88-vdW and 0.16 (18%) in RPBE. On average rev-vdW-DF2 put the 7 from the gas 0.56 eV (77%) too low, the 5 splittings on the surface 0.29 eV (31%) too low and the 3 recombinations 0.28 eV (22%) too high. In rev-vdW-DF2, 29 differences between them of over 0.2 eV (0.87 on average) were 58% off, and 86% had the right sign. So rev-vdW-DF2 missed our pass mark (0.2 eV and 25%, with differences under 50% off and 85% right in sign). RPBE met it. Trends between faces are barely tested. No measured case had a halogen, a precursor or a large ligand, or was on Mo or a silicide.", "In all 26 whole reactions that were checked against tabulated enthalpies (of metal halides, carbonyls and RuO₄), all four methods put the way from the gaseous precursor to the film too far uphill, by a mean 1.6 to 1.9 eV a molecule (47% to 57% of the mean size). Their spread doesn't show this error, and how it's shared among the steps is unknown.", "That check is of clean faces. Among spectators only two values were checked, water's binding among O on Ru and CO's barrier to burning among O on Rh (with 0.44 of a layer, against the measured 0.5), and the mean absolute error was 0.18 eV (20% of the mean size) in rev-vdW-DF2, 0.33 (37%) in r²SCAN+rVV10, 0.18 (21%) in optB88-vdW and 0.27 (30%) in RPBE. These are too few for a pass.", "A lower arrangement may exist. A fragment that is no step's reactant has seldom had such a start.", "Of 161 random states and tops on covered faces, a search twice as long from another seed found one lower by over 0.1 eV for 29 (18%), by 1.12 eV at most, and only a higher one for 25. It found one for 1 of the 2 that had none.", "In 14 random cases with no spin in the narrower cells, VASP's r²SCAN+rVV10 gave the saddles' heights over their two ends within 0.008 eV of this program's on average (1.0% of their mean size), and 0.04 eV at worst."], "outcome": "The top is a saddle that was converged on DFT's forces, with a negative curvature along its mode. DFT relaxations from its two sides gave the structures before and after it. Those could stop at 0.05 eV/Å, so either may be a shelf and no true minimum.", "top_above_the_reactants_eV": {"covered": {"rev-vdW-DF2": 0.29, "r²SCAN+rVV10": 0.33, "optB88-vdW": 0.41, "RPBE": 0.87, "range": "0.58 eV, 122% of their mean size (0.12 eV without RPBE)"}, "clean": {"rev-vdW-DF2": 0.39, "r²SCAN+rVV10": 0.31, "optB88-vdW": 0.43, "RPBE": 0.53}}, "top_above_the_free_molecule_eV": {"covered": {"rev-vdW-DF2": -2.44, "r²SCAN+rVV10": -2.76, "optB88-vdW": -2.43, "RPBE": -1.69, "range": "1.07 eV, 46% of their mean size (0.33 eV without RPBE)", "signs": "agree"}, "clean": {"rev-vdW-DF2": -1.4, "r²SCAN+rVV10": -1.78, "optB88-vdW": -1.29, "RPBE": -0.54}}, "top_above_the_products_eV": {"covered": {"rev-vdW-DF2": 0.46, "r²SCAN+rVV10": 0.52, "optB88-vdW": 0.52, "RPBE": 0.78, "range": "0.32 eV, 56% of their mean size (0.06 eV without RPBE)"}, "clean": {"rev-vdW-DF2": 0.11, "r²SCAN+rVV10": 0.2, "optB88-vdW": 0.04, "RPBE": 0.13}}, "reaction_energy_eV": {"covered": {"rev-vdW-DF2": -0.17, "r²SCAN+rVV10": -0.19, "optB88-vdW": -0.1, "RPBE": 0.08, "range": "0.27 eV, 200% of their mean size (0.09 eV without RPBE)", "signs": "differ, but only by RPBE's"}, "clean": {"rev-vdW-DF2": 0.28, "r²SCAN+rVV10": 0.11, "optB88-vdW": 0.39, "RPBE": 0.39}}, "rise_of_the_top_from_the_clean_face_eV": {"rev-vdW-DF2": -1.05, "r²SCAN+rVV10": -0.99, "optB88-vdW": -1.14, "RPBE": -1.15, "range": "0.16 eV, 15% of their mean size (0.15 eV without RPBE)", "signs": "agree"}, "rates": {"about": "By transition-state theory, at kT/h over the highest in free energy of the top and the two sides, with no tunnelling, diffusion or count of equivalent paths. Where two fragments meet, a constant is per site, and is to be multiplied by both coverages. The adsorbate's atoms vibrate harmonically on a rigid slab, with imaginary modes and those under 50 cm⁻¹ raised to that, which understates the entropy of what is loosely bound. They leave out the layer's own vibrations and the entropy of its arrangements.", "°C": [200, 300, 400], "forward": {"rev-vdW-DF2_zero_point_change_to_the_top_eV": -0.02, "rev-vdW-DF2_prefactor_over_the_top_at_300_°C_per_s": "9.8e+12", "log10_rate_constant_per_s": {"rev-vdW-DF2": [10.1, 10.7, 11.0], "r²SCAN+rVV10": [9.7, 10.3, 10.7], "optB88-vdW": [8.8, 9.5, 10.1], "RPBE": [3.9, 5.5, 6.7], "range": [6.2, 5.2, 4.3], "range_without_RPBE": [1.3, 1.2, 0.9]}}, "backward": {"rev-vdW-DF2_zero_point_change_to_the_top_eV": 0.01, "rev-vdW-DF2_prefactor_over_the_top_at_300_°C_per_s": "2.7e+11", "log10_rate_constant_per_s": {"rev-vdW-DF2": [6.5, 7.3, 7.9], "r²SCAN+rVV10": [5.8, 6.8, 7.4], "optB88-vdW": [5.9, 6.8, 7.5], "RPBE": [3.0, 4.4, 5.5], "range": [3.5, 2.9, 2.4], "range_without_RPBE": [0.7, 0.5, 0.5]}}, "from_the_gas": {"about": "Of an ideal gas that is trapped at every collision, and then either leaves or takes this step, on 15 sites a nm².", "collisions_per_site_and_s_at_10_Pa": [11000.0, 9600.0, 8900.0], "log10_chance_per_collision": {"rev-vdW-DF2": [0.0, 0.0, 0.0], "r²SCAN+rVV10": [0.0, 0.0, 0.0], "optB88-vdW": [0.0, 0.0, 0.0], "RPBE": [0.0, 0.0, 0.0], "range": [0.0, 0.0, 0.0], "range_without_RPBE": [0.0, 0.0, 0.0]}}}, "in_rev-vdW-DF2": {"apart": {"AlH(CH3)2*": "Al to 6 Ni; C to 1 Ni (×2); H to 1 Ni", "AlH(CH3)*": "Al to 4 Ni; H to 1 Ni", "CH3*": "C to 2 Ni"}, "along_the_path": {"before": {"eV_against_the_top_on_the_structures_mesh": -0.19, "parting_Al1–C6_Å": 2.22, "bonded": "Al to 6 Ni; C to 1 Ni (×2); H to 1 Ni"}, "top": {"eV_against_the_top_on_the_structures_mesh": 0.0, "parting_Al1–C6_Å": 3.05, "bonded": "Al to 6 Ni; C to 1 Ni (×2); H to 1 Ni (×2)"}, "after": {"eV_against_the_top_on_the_structures_mesh": -0.22, "parting_Al1–C6_Å": 3.76, "bonded": "Al to 6 Ni; C to 1 Ni; H to 1 Ni (×2); C to 2 Ni"}}, "at_the_top": {"bonds_to_the_slab_Å": {"Al1–Ni(l)": [2.4, 2.44, 2.52, 2.52, 2.61, 2.62], "C2–Ni(l)": [2.29], "H3–Ni(l)": [1.8], "C6–Ni(l)": [1.93], "H10–Ni(l)": [1.6]}, "own_bonds_Å": {"Al1–C2": 2.02, "Al1–H10": 1.77}, "bader_charge_e": 0.64, "bader_charges_e": {"Al1": 2.04, "C2": -0.7, "C6": -0.23}, "work_function_eV": {"the_layer_alone": 5.3, "with_it": 4.68}, "wavenumbers_cm-1": "69i 55 103 127 136 164 198 205 273 356 460 556 606 623 627 660 1119 1126 1256 1290 1368 1374 1399 1419 2550 2902 2949 2974 2995 3017", "moment_of_the_cell_μB": {"the_layer_alone": 1.29, "with_it": 0}, "structure_Å": "Al1 0.00 0.00 3.46; C2 -0.52 1.55 4.63; H3 -0.93 2.55 4.27; H4 0.38 1.87 5.19; H5 -1.29 1.20 5.33; C6 2.81 -0.27 4.60; H7 3.84 -0.61 4.81; H8 2.12 -0.96 5.13; H9 2.68 0.76 4.98; H10 -0.79 -1.45 4.11; Ni(l) -1.01 2.22 2.49; Ni(l) 0.76 1.03 1.38; Ni(l) 0.80 -1.26 1.42; Ni(l) 2.49 -0.21 2.70; Ni(l) -1.33 -0.06 1.46; Ni(l) -1.15 -2.12 2.70"}}, "doubts": ["Some of these results are doubtful; see the notes after them."], "notes_on_the_results": {"doubts": ["AlH(CH3)2* moves distant atoms of the slab or the layer by up to 0.41 Å, so its energy may include a change of the face itself.", "AlH(CH3)2* has a moment in r²SCAN+rVV10 that differs from rev-vdW-DF2's by over 2 μB, so that energy may include the slab's own magnetism.", "AlH(CH3)2* had the program's warning on its electronic state: unconfirmed state.", "In rev-vdW-DF2 1 of 5 starts of AlH(CH3)2* didn't stay as they were. The lowest of those became Al(CH3)2* + H*, 0.47 eV below the given state, which may be short-lived.", "On PET-MAD 87 of 112 starts of AlH(CH3)2* broke up, so it may split as it lands. Its state is only the lowest that stayed whole.", "AlH(CH3)* has a moment in r²SCAN+rVV10 that differs from rev-vdW-DF2's by over 2 μB, so that energy may include the slab's own magnetism.", "In rev-vdW-DF2 1 of 3 starts of AlH(CH3)* didn't stay as they were. The lowest of those became Al(CH3)* + H*, 0.22 eV below the given state, which may be short-lived.", "CH3* moves an atom of the slab or the layer by 1.24 Å, so it doesn't simply lie on the face as that was cut.", "CH3* has a moment in r²SCAN+rVV10 that differs from rev-vdW-DF2's by over 2 μB, so that energy may include the slab's own magnetism.", "CH3* had the program's warning on its electronic state: unconfirmed state.", "The top moves an atom of the slab or the layer by 0.88 Å, so it doesn't simply lie on the face as that was cut.", "The top has a moment in r²SCAN+rVV10 that differs from rev-vdW-DF2's by over 2 μB, so that energy may include the slab's own magnetism.", "The layer alone has a moment in r²SCAN+rVV10 and RPBE that differs from rev-vdW-DF2's by over 2 μB, so that energy may include the slab's own magnetism.", "The layer alone had the program's warning on its electronic state: unconfirmed state."]}, "run_times": ["a search for a fragment's layers with the learned potential PET-MAD (86 atoms): 1,406 s on 16 vCPUs (AMD EPYC).", "anneals by molecular dynamics, and relaxations with a learned potential, and not DFT (85 atoms): 86 s on one shared H100.", "relaxations with a learned potential, and not DFT (85 atoms): 1 s on one shared H100.", "rev-vdW-DF2 relaxation of a slab in our DFT code, 5 runs (85 atoms): 142 to 212 s each on 16 vCPUs (AMD EPYC).", "rev-vdW-DF2 single point on a slab in our DFT code, with a search for lower electronic states, 4 runs (85 to 95 atoms): 182 to 466 s each on 16 vCPUs (AMD EPYC, Intel Xeon).", "a search for a fragment's poses with the learned potential PET-MAD (95 atoms): 1,289 s on 16 vCPUs (AMD EPYC).", "a search for a step's saddles with the learned potential PET-MAD (95 atoms): 1,501 s on 16 vCPUs (AMD EPYC).", "rev-vdW-DF2 search for a saddle and its ends in our DFT code, with the learned potential PET-MAD choosing the steps (95 atoms): 3,621 s on 16 vCPUs (Intel Xeon).", "r²SCAN+rVV10 single point on a slab in our DFT code, with a search for lower electronic states, 3 runs (85 to 95 atoms): 135 to 1,963 s each on 16 vCPUs (AMD EPYC, Intel Xeon).", "optB88-vdW single point on a slab in our DFT code, with a search for lower electronic states, 2 runs (85 to 95 atoms): 48 to 643 s each on 16 vCPUs (AMD EPYC).", "RPBE single point on a slab in our DFT code, with a search for lower electronic states, 2 runs (85 to 95 atoms): 34 to 316 s each on 16 vCPUs (AMD EPYC).", "rev-vdW-DF2 force constants of an adsorbate by finite differences in our DFT code, 2 runs (95 atoms): 565 to 790 s each on 16 vCPUs (Intel Xeon)."]}